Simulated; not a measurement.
{"series": "Guests put into the same voids of amorphous TiSi, in which only the guest changes", "guest": "W", "host": "amorphous TiSi", "what": "One extra W atom, put in turn into each cell's roomiest void and the roomiest that lies 4.5 Å or more from that, and the lowest way that was found out of the place in which it comes to rest. That can be the site of a host atom, which it has pushed away. These are single hops, often uphill or with neighbours moving too, and not a path across the film.", "method": "Plane-wave PAW DFT in our DFT code, in neutral cells at the host's own lattice, with a Gaussian smearing of 0.1 eV and no vibrational terms. r²SCAN relaxed the atoms to about 0.025 eV/Å, and ran climbing-image elastic bands to 0.06, at the one k-point (¼, ¼, ¼) and without the program's default test that a top has only one unstable direction. Its energies are single points with a search for lower electronic states, on a shifted 2×2×2 mesh, with a smooth cutoff centred on 510 eV, and are extrapolated to no smearing. PBEsol and RPBE have the same structures, scaled to the host's volume in that functional, with no relaxation or search of their own, so a very low barrier can come out negative. They start from r²SCAN's state, or for a foreign guest from V to Ni afresh, with a moment on it.", "search": "The learned potential PET-MAD-S 1.6 let the guest fall, up to six times, to any lower state that it found within 2 Å or behind a barrier under 0.3 eV. It then pulled it in up to 16 directions until it rested in a well 2 Å or more away, and relaxed up to six of those paths. r²SCAN ran up to four of the lowest. From r²SCAN's start, another learned potential then made bands to up to 32 points around the guest, and r²SCAN ran up to three of the lowest. Where r²SCAN met a lower start, both searches proposed again from there, for up to six rounds in all. r²SCAN's lowest band from the last start that moves the guest 1.8 Å or more is given, with any that ends in a well preferred. In 1 of the voids a like guest's result pointed to a much lower path or site, so its path, or its whole structure with this guest in its place, was tried too, with more rounds from any lower start. ", "definitions": "The solution energy is the cell's with the guest, less the host's and that of an atom of the guest's element. Where the host relaxed to a lower state once the guest was taken out, that state is the reference (host_settled_by_eV). The barrier is the path's top over its start, and the top over the element is the sum of those two. Any settling of the glass along the path counts in its top and end. Where the guest's resting place includes the chief moves of a still lower state, which the same cell reached once a guest was taken out in another run, that one is the reference (host_settled_in_another_run_by_eV). An element's reference is its crystal, relaxed in each functional: body-centred cubic W. A rate is (kT/h) exp(−barrier/kT), with that prefactor assumed, for a guest that is already at the start. It ignores the hop back, and so is no rate of diffusion. Neighbours lie within 0.45 Å of the sum of the two covalent radii. Charges and volumes are Bader's, and are null where the program warned of unstable basins at or beside the guest, and for Be, whose charges proved erratic. Moments are Hirshfeld's, and in a host that is otherwise no magnet a small one on the cell alone may be an artefact. atoms_near lists those within 3.6 Å of the guest, by their x, y and z from it in Å. band is at the one k-point, and gives each image's distance of the guest from its start in Å, and its energy in eV. Of the other bands, an unfinished one was usually stopped as too high, so its top is no saddle, and one to no well ends under 0.05 eV below its top. band's_warnings are the program's own codes. estimated_change_at_a_relaxed_volume_eV comes from the pressures and the bulk modulus, and isn't included in any value.", "lab_check": "This missed its check. It rests on three loose measurements of Cu's activation energy, with a mark of 25% on average. The last probably includes the energy of solution, and our mean top over the element is 58% under it. We found no value that we could use for amorphous Ta–N, Ta–Si–N, Ti–Si–N, W–N or a carbide. In 32 scored cases in metallic glasses the same barrier was on average 53% off, and too low in all. So these single hops' barriers and rates shouldn't be taken for those of long-range diffusion. No solution energy was checked.", "known_errors": "Sites differ, so in nitrides and carbides a case's mean solution energy has a standard error of about 0.24 eV (34% of its typical size), and its mean barrier one of 0.23 eV (18%). In other hosts those are 0.16 eV (26%) and 0.18 eV (16%). A missed path leaves a barrier too high, and a missed site leaves a solution energy too high and usually its barrier too low. A settling of the glass that no run exposed counts as binding, and leaves a solution energy too low. The later rounds of the search lowered the first round's top by over 0.1 eV in 161 of 791 voids. In 5% of hops the motion across the top is chiefly the host's, so the barrier of the guest's own step may differ. In 15 cases, a search twice as hard from another seed moved 90 solution energies by a mean of 0.24 eV (31% of their mean size): 22 down and 14 up by over 0.1 eV, and at worst by 2.0. It moved 88 barriers by a mean of 0.29 eV (22% of their mean size): 22 down and 24 up by over 0.1 eV, and at worst by 2.5. It moved those 15 cases' mean barriers by a mean of 0.16 eV (12% of their mean size). Going from the one k-point to the mesh moved 1309 barriers of voids and vacancies by a mean of 0.05 eV (5% of their mean size), and a 3×3×3 mesh then moved 16 voids' barriers by a mean of 0.02 eV (1% of their mean size). VASP's r²SCAN, on the same structures, differed from 23 barriers by a mean of 0.005 eV (0.5% of their mean size). The test of a top's order left 13 voids' barriers unchanged, 12 of them in metallic glasses. Three more, in trial cells of nitrides, gave no comparison, as the repeat found a lower start. No larger cell was tried.", "the_host": {"cells": "3 periodic cells with no surface, chosen from four or five for a low energy and no strong Bragg peak, though so small a cell can be partly ordered or demixed. Learned potentials quenched them from the melt (NEP89, under 1 GPa, at about 2, 10 and 30 K/ps). The learned PET-MAD-S 1.6 annealed each briefly and kept whichever of 450 or more local disturbances, swaps of unlike atoms among them, lowered it, and r²SCAN relaxed it to about zero stress. Such a glass can still settle further, and a deposited film can be more porous, less pure or crystalline.", "atoms_in_a_cell": {"Si": 54, "Ti": 54}, "in_r²SCAN_without_spin": {"density_g_cm3": 4.21, "one_cell's_rough_bulk_modulus_GPa": 140, "states_at_the_Fermi_level_per_eV_and_atom": 0.58}}, "over_the_voids": {"solution_energy_eV": {"count": 6, "mean": {"r²SCAN": 0.39, "PBEsol": 0.41, "RPBE": 0.4}, "r²SCAN's_range": [0.13, 0.7], "r²SCAN's_standard_error": 0.09, "methods'_agreement_beyond_0.05_eV": {"on_each_member's_sign": {"agree": 6, "disagree": 0}, "on_each_pair's_order": {"agree": 12, "disagree": 1, "too_close_to_tell": 2}}}, "barrier_eV": {"count": 6, "mean": {"r²SCAN": 1.63, "PBEsol": 1.53, "RPBE": 1.48}, "r²SCAN's_range": [0.79], "r²SCAN's_standard_error": 0.23, "methods'_agreement_beyond_0.05_eV": {"on_each_member's_sign": {"agree": 6, "disagree": 0}, "on_each_pair's_order": {"agree": 15, "disagree": 0}}}, "top_over_the_element_eV": {"count": 6, "mean": {"r²SCAN": 2.02, "PBEsol": 1.94, "RPBE": 1.88}, "r²SCAN's_range": [1.04], "r²SCAN's_standard_error": 0.26, "methods'_agreement_beyond_0.05_eV": {"on_each_member's_sign": {"agree": 6, "disagree": 0}, "on_each_pair's_order": {"agree": 13, "disagree": 0, "too_close_to_tell": 2}}}}, "voids": [{"cell": 1, "solution_energy_eV": {"r²SCAN": 0.26, "PBEsol": 0.31, "RPBE": 0.25}, "barrier_eV": {"r²SCAN": 0.79, "PBEsol": 0.75, "RPBE": 0.76}, "top_over_the_element_eV": {"r²SCAN": 1.04, "PBEsol": 1.07, "RPBE": 1.01}, "end_over_start_eV": {"PBEsol": 0.36, "RPBE": 0.46}, "log10_of_the_hop's_rate_per_s": {"100 °C": {"r²SCAN": 2.2, "PBEsol": 2.7, "RPBE": 2.6, "spread": 0.5}, "400 °C": {"r²SCAN": 7.2, "PBEsol": 7.5, "RPBE": 7.4, "spread": 0.3}}, "host_settled_by_eV": {"r²SCAN": 0.14}, "in_r²SCAN": {"start's_distance_from_the_void_Å": 1.1, "at_the_start": {"neighbours": {"Si": {"count": 6, "shortest_Å": 2.44, "mean_Å": 2.58}, "Ti": {"count": 7, "shortest_Å": 2.57, "mean_Å": 3.03}}, "charge_e": -0.49, "volume_Å³": 18.5, "moment_μB": 0.0, "atoms_near": "Si 1.72 1.73 0.19; Si 0.27 -0.78 -2.32; Si -1.47 1.39 -1.42; Si 0.59 -2.44 -0.32; Ti -0.33 -1.47 2.08; Ti -1.95 1.35 1.31; Si -2.52 -1.08 0.33; Si 2.53 -0.21 1.17; Ti 0.33 1.17 2.73; Ti 0.99 1.84 -2.30; Ti 2.71 -0.71 -1.40; Ti -0.26 3.29 0.06; Ti -1.47 -2.57 -1.73"}, "host_atoms_displaced_over_1_Å_at_the_start": {"Si": 3}, "rise_in_the_cell's_pressure_on_insertion_GPa": 1.49, "estimated_change_at_a_relaxed_volume_eV": {"solution_energy": -0.11, "barrier": 0.01}, "at_the_top": {"neighbours": {"Si": {"count": 6, "shortest_Å": 2.4, "mean_Å": 2.52}, "Ti": {"count": 6, "shortest_Å": 2.69, "mean_Å": 3.12}}, "charge_e": -0.39, "volume_Å³": 18.4, "moment_μB": 0.0}, "moving_most_across_the_top": "the guest", "at_the_end": {"neighbours": {"Si": {"count": 7, "shortest_Å": 2.46, "mean_Å": 2.66}, "Ti": {"count": 6, "shortest_Å": 2.78, "mean_Å": 3.02}}, "charge_e": -0.26, "volume_Å³": 18.4, "moment_μB": 0.0}, "jump_Å": 3.54, "neighbours_left_behind": 9, "other_atoms_that_moved_over_1_Å": ["Si 1.9", "Si 1.6"], "band": [[0.0, 0.0], [0.4, 0.4], [0.9], [1.5, 0.2], [1.7, 0.22], [1.9, 0.16], [2.0, 0.31], [2.4, 0.42], [2.6, 0.33], [3.0, 0.93], [3.5, 0.52]], "band's_warnings": ["neb_end_point"], "other_bands'_tops_eV": ["0.94", "0.94", "2.37 (unfinished)", "3.39 (unfinished)"], "moved_with_spin": false, "rise_in_the_cell's_pressure_from_start_to_top_GPa": -0.05}}, {"cell": 1, "solution_energy_eV": {"r²SCAN": 0.23, "RPBE": 0.26}, "barrier_eV": {"r²SCAN": 1.44, "PBEsol": 1.32, "RPBE": 1.31}, "top_over_the_element_eV": {"r²SCAN": 1.66, "PBEsol": 1.74, "RPBE": 1.57}, "end_over_start_eV": {"r²SCAN": 1.15, "PBEsol": 1.44, "RPBE": 1.12}, "log10_of_the_hop's_rate_per_s": {"100 °C": {"r²SCAN": -6.5, "PBEsol": -4.9, "RPBE": -4.8, "spread": 1.7}, "400 °C": {"r²SCAN": 2.4, "PBEsol": 3.3, "RPBE": 3.3, "spread": 0.9}}, "in_r²SCAN": {"start's_distance_from_the_void_Å": 0.4, "at_the_start": {"neighbours": {"Si": {"count": 6, "shortest_Å": 2.37, "mean_Å": 2.52}, "Ti": {"count": 8, "shortest_Å": 2.61, "mean_Å": 3.16}}, "charge_e": -0.37, "volume_Å³": 18.1, "moment_μB": 0.0, "cell's_moment_μB": 0.5}, "host_atoms_displaced_over_1_Å_at_the_start": {"Si": 1}, "rise_in_the_cell's_pressure_on_insertion_GPa": 1.82, "estimated_change_at_a_relaxed_volume_eV": {"solution_energy": -0.12, "barrier": -0.02}, "at_the_top": {"neighbours": {"Si": {"count": 6, "shortest_Å": 2.41, "mean_Å": 2.58}, "Ti": {"count": 5, "shortest_Å": 2.55, "mean_Å": 2.86}}, "charge_e": -0.53, "volume_Å³": 18.2, "moment_μB": 0.0, "atoms_near": "Si 1.26 2.00 -0.49; Si -0.14 -0.54 -2.36; Si 0.75 -1.96 1.44; Ti 0.62 0.46 2.43; Si -2.56 0.36 -0.16; Ti 1.75 -1.67 -0.99; Si -1.35 1.86 1.40; Ti -1.27 -2.43 -0.30; Si -1.63 -1.11 2.02; Ti -0.94 2.10 -1.64; Si 3.23 0.58 -0.57; Ti 2.01 0.82 -2.80"}, "moving_most_across_the_top": "the guest", "at_the_end": {"neighbours": {"Si": {"count": 4, "shortest_Å": 2.44, "mean_Å": 2.49}, "Ti": {"count": 10, "shortest_Å": 2.68, "mean_Å": 3.19}}, "charge_e": null, "moment_μB": 0.0}, "jump_Å": 3.0, "neighbours_left_behind": 9, "other_atoms_that_moved_over_1_Å": ["Si 2.1", "Ti 1.3", "Si 1.1", "Si 1.0"], "band": [[0.0, 0.0], [0.2, 0.1], [0.6, 0.77], [1.2, 1.46], [1.6, 1.02], [1.7, 0.46], [1.8, 0.5], [1.9, 1.06], [2.6, 1.24], [2.9, 1.08], [3.0, 1.1]], "band's_warnings": ["neb_end_point"], "other_bands'_tops_eV": ["1.80 (unfinished)", "2.67 (unfinished)", "2.89 (unfinished)", "2.31 (unfinished)"], "moved_with_spin": false, "rise_in_the_cell's_pressure_from_start_to_top_GPa": 0.12}}, {"cell": 2, "barrier_eV": {"PBEsol": 2.13, "RPBE": 2.06}, "end_over_start_eV": {"PBEsol": 1.77, "RPBE": 1.74}, "log10_of_the_hop's_rate_per_s": {"100 °C": {"r²SCAN": -18.2, "PBEsol": -15.8, "RPBE": -14.9, "spread": 3.3}, "400 °C": {"r²SCAN": -4.1, "PBEsol": -2.8, "RPBE": -2.2, "spread": 1.9}}, "in_r²SCAN": {"start's_distance_from_the_void_Å": 0.3, "at_the_start": {"neighbours": {"Si": {"count": 6, "shortest_Å": 2.38, "mean_Å": 2.53}, "Ti": {"count": 7, "shortest_Å": 2.64, "mean_Å": 3.06}}, "charge_e": -0.34, "volume_Å³": 17.8, "moment_μB": 0.0}, "host_atoms_displaced_over_1_Å_at_the_start": {}, "rise_in_the_cell's_pressure_on_insertion_GPa": 1.29, "estimated_change_at_a_relaxed_volume_eV": {"solution_energy": -0.06, "barrier": -0.05}, "at_the_top": {"neighbours": {"Si": {"count": 2, "shortest_Å": 2.47, "mean_Å": 2.47}, "Ti": {"count": 7, "shortest_Å": 2.5, "mean_Å": 2.84}}, "charge_e": -0.84, "volume_Å³": 22.5, "moment_μB": 0.0, "atoms_near": "Si -0.45 -2.37 0.52; Si -0.42 1.05 -2.19; Ti 1.69 0.72 1.70; Ti -1.45 -0.36 2.19; Ti -2.53 0.49 -0.84; Ti -0.57 -1.99 -1.99; Ti 1.23 2.61 -0.61; Ti -1.10 2.34 1.50; Ti 1.96 0.54 -2.51; Si -1.30 2.86 -0.92; Si 2.81 -1.56 0.92; Si 3.19 1.06 -0.42; Si 2.02 -1.99 -1.88"}, "moving_most_across_the_top": "the guest", "at_the_end": {"neighbours": {"Si": {"count": 3, "shortest_Å": 2.43, "mean_Å": 2.67}, "Ti": {"count": 9, "shortest_Å": 2.56, "mean_Å": 3.0}}, "volume_Å³": 22.9, "moment_μB": 0.0}, "jump_Å": 2.54, "neighbours_left_behind": 7, "other_atoms_that_moved_over_1_Å": ["Si 1.9"], "band": [[0.0, 0.0], [0.1, 0.07], [0.2, 0.23], [0.3, 0.52], [0.5, 0.77], [0.8, 1.14], [1.2, 1.52], [1.8, 2.33], [2.3, 2.08], [2.5, 2.0], [2.5, 1.95]], "other_bands'_tops_eV": ["2.35", "2.54", "2.54 (unfinished)", "2.57 (unfinished)", "2.81 (unfinished)"], "moved_with_spin": false, "rise_in_the_cell's_pressure_from_start_to_top_GPa": 0.42}}, {"cell": 2, "took_the_site_of_a_host_atom": "Ti", "solution_energy_eV": {"r²SCAN": 0.7, "PBEsol": 0.74, "RPBE": 0.72}, "barrier_eV": {"r²SCAN": 1.32, "PBEsol": 1.21, "RPBE": 1.21}, "top_over_the_element_eV": {"r²SCAN": 2.02, "PBEsol": 1.95, "RPBE": 1.93}, "end_over_start_eV": {"r²SCAN": 0.99, "PBEsol": 0.95, "RPBE": 0.9}, "log10_of_the_hop's_rate_per_s": {"100 °C": {"r²SCAN": -4.9, "PBEsol": -3.5, "RPBE": -3.4, "spread": 1.5}, "400 °C": {"r²SCAN": 3.3, "PBEsol": 4.1, "RPBE": 4.1, "spread": 0.8}}, "in_r²SCAN": {"start's_distance_from_the_void_Å": 2.6, "at_the_start": {"neighbours": {"Si": {"count": 5, "shortest_Å": 2.41, "mean_Å": 2.5}, "Ti": {"count": 7, "shortest_Å": 2.67, "mean_Å": 3.06}}, "charge_e": -0.44, "volume_Å³": 19.2, "moment_μB": 0.0}, "host_atoms_displaced_over_1_Å_at_the_start": {"Si": 1, "Ti": 1}, "rise_in_the_cell's_pressure_on_insertion_GPa": 1.37, "estimated_change_at_a_relaxed_volume_eV": {"solution_energy": -0.07, "barrier": 0.01}, "at_the_top": {"neighbours": {"Si": {"count": 7, "shortest_Å": 2.47, "mean_Å": 2.67}, "Ti": {"count": 7, "shortest_Å": 2.7, "mean_Å": 3.09}}, "charge_e": -0.18, "volume_Å³": 18.5, "moment_μB": 0.0}, "moving_most_across_the_top": "Si, 4.2 Å from the guest", "at_the_end": {"neighbours": {"Si": {"count": 7, "shortest_Å": 2.51, "mean_Å": 2.65}, "Ti": {"count": 7, "shortest_Å": 2.67, "mean_Å": 3.2}}, "charge_e": -0.12, "volume_Å³": 18.2, "moment_μB": 0.0}, "jump_Å": 2.18, "neighbours_left_behind": 5, "other_atoms_that_moved_over_1_Å": ["Ti 2.4", "Si 2.3", "Si 1.8", "Ti 1.4", "Si 1.1"], "band": [[0.0, 0.0], [0.1, 0.16], [0.6, 0.3], [1.2, 1.07], [1.5], [1.6, 1.09], [1.9, 1.04], [2.2, 0.88], [2.3, 1.01], [2.2, 0.95], [2.2, 0.87]], "other_bands'_tops_eV": ["1.40 (unfinished)", "1.59 (unfinished)", "1.78 (unfinished)", "1.97 (unfinished)"], "moved_with_spin": false, "rise_in_the_cell's_pressure_from_start_to_top_GPa": -0.06}}, {"cell": 3, "solution_energy_eV": {"r²SCAN": 0.13, "PBEsol": 0.09, "RPBE": 0.17}, "barrier_eV": {"r²SCAN": 1.84, "PBEsol": 1.71, "RPBE": 1.62}, "top_over_the_element_eV": {"r²SCAN": 1.97, "PBEsol": 1.8, "RPBE": 1.79}, "end_over_start_eV": {"r²SCAN": 0.95, "PBEsol": 1.01, "RPBE": 0.9}, "log10_of_the_hop's_rate_per_s": {"100 °C": {"r²SCAN": -11.9, "PBEsol": -10.2, "RPBE": -8.9, "spread": 3.0}, "400 °C": {"r²SCAN": -0.6, "PBEsol": 0.4, "RPBE": 1.0, "spread": 1.6}}, "host_settled_in_another_run_by_eV": {"r²SCAN": 0.27}, "in_r²SCAN": {"start's_distance_from_the_void_Å": 1.1, "at_the_start": {"neighbours": {"Si": {"count": 6, "shortest_Å": 2.51, "mean_Å": 2.58}, "Ti": {"count": 7, "shortest_Å": 2.73, "mean_Å": 3.05}}, "charge_e": -0.25, "volume_Å³": 18.7, "moment_μB": 0.0, "atoms_near": "Si 1.12 0.01 -2.24; Si -1.84 1.76 0.16; Si -0.46 -2.51 -0.32; Si 0.49 2.26 -1.14; Si -0.94 -1.62 1.83; Si 1.37 0.98 2.03; Ti 2.59 0.84 -0.14; Ti 1.54 -1.45 1.78; Ti -2.74 -0.78 0.32; Ti -1.25 0.93 2.54; Ti -1.83 1.21 -2.31; Ti -1.00 -1.67 -2.81; Ti 0.53 3.16 1.24"}, "host_atoms_displaced_over_1_Å_at_the_start": {"Si": 5, "Ti": 3}, "rise_in_the_cell's_pressure_on_insertion_GPa": 0.9, "estimated_change_at_a_relaxed_volume_eV": {"solution_energy": -0.07, "barrier": -0.04}, "at_the_top": {"neighbours": {"Si": {"count": 4, "shortest_Å": 2.48, "mean_Å": 2.53}, "Ti": {"count": 7, "shortest_Å": 2.64, "mean_Å": 3.06}}, "charge_e": -0.27, "volume_Å³": 20.2, "moment_μB": 0.0}, "moving_most_across_the_top": "the guest", "at_the_end": {"neighbours": {"Si": {"count": 6, "shortest_Å": 2.54, "mean_Å": 2.69}, "Ti": {"count": 7, "shortest_Å": 2.75, "mean_Å": 3.05}}, "charge_e": -0.17, "volume_Å³": 19.6, "moment_μB": 0.0}, "jump_Å": 2.03, "neighbours_left_behind": 5, "other_atoms_that_moved_over_1_Å": ["Si 2.2", "Si 1.5"], "band": [[0.0, 0.0], [0.2, 0.29], [0.3, 0.53], [0.3, 0.93], [0.3, 0.72], [0.2, 0.14], [0.2, 0.44], [0.5, 1.17], [1.1, 1.83], [1.6, 1.38], [2.0, 1.03]], "other_bands'_tops_eV": ["2.43", "2.23 (unfinished)", "2.32 (unfinished)", "2.48 (unfinished)", "2.49 (unfinished)", "2.13 (unfinished)"], "moved_with_spin": false, "rise_in_the_cell's_pressure_from_start_to_top_GPa": 0.36}}, {"cell": 3, "solution_energy_eV": {"RPBE": 0.55}, "end_over_start_eV": {"PBEsol": 1.92, "RPBE": 1.57}, "log10_of_the_hop's_rate_per_s": {"100 °C": {"r²SCAN": -15.3, "PBEsol": -14.7, "RPBE": -13.1, "spread": 2.2}, "400 °C": {"r²SCAN": -2.5, "PBEsol": -2.1, "RPBE": -1.2, "spread": 1.3}}, "in_r²SCAN": {"start's_distance_from_the_void_Å": 1.3, "at_the_start": {"neighbours": {"Si": {"count": 7, "shortest_Å": 2.55, "mean_Å": 2.69}, "Ti": {"count": 8, "shortest_Å": 2.66, "mean_Å": 3.19}}, "charge_e": -0.05, "volume_Å³": 18.3, "moment_μB": 0.0, "atoms_near": "Si 0.67 1.79 -1.68; Si 1.62 -1.59 -1.18; Si -2.25 -0.43 -1.29; Si 2.38 -0.62 0.95; Ti -2.21 0.73 1.29; Si -0.99 -1.26 2.22; Si -1.62 2.11 -0.94; Ti 0.67 -2.60 0.97; Si -0.44 2.55 1.31; Ti 2.03 2.11 0.75; Ti -0.72 -2.50 -1.53; Ti 3.06 0.67 -1.25; Ti 1.09 -0.06 3.22; Ti -2.78 -2.22 0.48"}, "host_atoms_displaced_over_1_Å_at_the_start": {"Si": 2, "Ti": 3}, "rise_in_the_cell's_pressure_on_insertion_GPa": 1.19, "estimated_change_at_a_relaxed_volume_eV": {"solution_energy": -0.05, "barrier": -0.04}, "at_the_top": {"neighbours": {"Si": {"count": 6, "shortest_Å": 2.58, "mean_Å": 2.72}, "Ti": {"count": 6, "shortest_Å": 2.68, "mean_Å": 2.95}}, "charge_e": -0.25, "volume_Å³": 19.3, "moment_μB": 0.0, "cell's_moment_μB": 1.8}, "moving_most_across_the_top": "the guest", "at_the_end": {"neighbours": {"Si": {"count": 6, "shortest_Å": 2.5, "mean_Å": 2.62}, "Ti": {"count": 8, "shortest_Å": 2.62, "mean_Å": 3.09}}, "charge_e": -0.31, "volume_Å³": 18.6, "moment_μB": 0.0}, "jump_Å": 3.22, "neighbours_left_behind": 9, "other_atoms_that_moved_over_1_Å": ["Ti 2.0", "Si 1.9", "Si 1.8", "Ti 1.5", "Si 1.3", "Ti 1.3"], "band": [[0.0, 0.0], [0.3, 0.65], [1.2, 1.94], [1.7, 1.24], [1.7], [1.7, 0.73], [1.8, 1.18], [1.9, 1.43], [2.2, 1.53], [2.9, 1.76], [3.2, 1.51]], "band's_warnings": ["neb_end_point"], "other_bands'_tops_eV": ["2.00", "2.02", "2.04", "2.08 (unfinished)", "2.09 (unfinished)"], "moved_with_spin": false, "rise_in_the_cell's_pressure_from_start_to_top_GPa": 0.37}}], "run_times": ["a search for paths on the learned potential PET-MAD-S 1.6 (109 atoms): 7,095 s on 16 vCPUs (AMD EPYC).", "r²SCAN relaxations and elastic bands in our DFT code, for a guest in a void, 14 runs (109 atoms): 574 to 2,923 s each on 16 vCPUs (AMD EPYC, AMD EPYC 9755, Intel Xeon).", "searches for saddles and their ends with a learned potential, and not DFT, 8 runs (109 atoms): 66 to 144 s each on one shared H100.", "a search for paths on the learned potential PET-MAD-S 1.6, 2 runs (109 atoms): 2,308 to 2,559 s each on 4 vCPUs (AMD EPYC, AMD EPYC 9755).", "searches for lower electronic states, and single points in r²SCAN, PBEsol and RPBE, in our DFT code, 6 runs (108 to 109 atoms): 1,010 to 6,158 s each on 16 vCPUs (AMD EPYC, AMD EPYC 9755, Intel Xeon).", "r²SCAN relaxations and elastic bands in our DFT code, for a guest in a void, 4 runs (109 atoms): 20 to 66 s each on one H100.", "searches for lower electronic states, and single points in r²SCAN, PBEsol and RPBE, in our DFT code, 2 runs (108 to 109 atoms): 35 to 93 s each on one H100.", "r²SCAN relaxation of an element's crystal in our DFT code (1 atoms): 9 s on 8 vCPUs (AMD EPYC).", "PBEsol relaxation of an element's crystal in our DFT code (1 atoms): 7 s on 8 vCPUs (AMD EPYC).", "RPBE relaxation of an element's crystal in our DFT code (1 atoms): 8 s on 8 vCPUs (AMD EPYC).", "searches for lower electronic states, and single points in r²SCAN, PBEsol and RPBE, in our DFT code, 2 runs (108 atoms): 31 to 33 s each on one H200."]}